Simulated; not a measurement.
{"formula": "SbOF3", "space_group": "P-1", "property": "Bader charges", "method": {"name": "r²SCAN+rVV10, with Bader's analysis of the density", "program": "our DFT code", "known_error": "In our tests on over 100 crystals, our DFT code's and VASP's mean charges of an element differed by 0.01 e in the median, and by about 0.3 e at most, in perchlorates, where our DFT code's match a calculation with all the electrons."}, "notes": ["A Bader charge is not an oxidation state: in a salt it's usually smaller, and in an alloy it also counts how the atoms share the space.", "Our own script averages the atoms' charges, and gives any maximum of the density on a bond between two like atoms of a non-metal or metalloid to those atoms.", "The values leave out spin–orbit coupling.", "The remaining notes are on the crystal's structure and ground state.", "The gap of a halide in r²SCAN+rVV10 is typically 25 to 35% too narrow, by our tests."], "caution": "The crystal's structure or ground state is in some doubt; see the notes after the results.", "values": {"mean_charges_e": {"Sb": 3.27, "O": -1.21, "F": -0.69}, "mean_basin_volumes_Å3": {"Sb": 8.8, "O": 15.4, "F": 15.0}}, "structure": {"cell": {"a": 5.428, "b": 7.787, "c": 8.277, "alpha": 95.44, "beta": 115.02, "gamma": 100.42}, "sites": [["Sb", "2i", 0.0284, 0.0281, 0.2103], ["Sb", "2i", 0.0877, 0.3159, 0.5736], ["O", "2i", 0.0314, 0.7688, 0.6785], ["O", "2i", 0.1288, 0.8903, 0.3969], ["F", "2i", 0.0641, 0.8587, 0.0159], ["F", "2i", 0.184, 0.4475, 0.8003], ["F", "2i", 0.2336, 0.559, 0.5192], ["F", "2i", 0.3437, 0.1038, 0.9061], ["F", "2i", 0.4011, 0.1293, 0.2699], ["F", "2i", 0.4458, 0.2766, 0.6463]], "relaxed_in": "r²SCAN+rVV10", "starting_structure": "a calculated one from the Alexandria database"}, "ground_state": {"method": "r²SCAN+rVV10", "program": "our DFT code", "energy_above_hull_meV_per_atom": 33, "magnetic_order": "none"}, "notes_on_the_results": {"notes": ["The basins leave out 9% of the cell, where the density is under 0.001 electrons per bohr³.", "The remaining notes are on the crystal's structure and ground state.", "The crystal's relaxation moved far from the starting structure.", "Another structure of this formula, one built by analogy with a form of IOF₃, in space group P2_12_12_1, whose strongest bonds, judged by their lengths, form a three-dimensional network, lies 27 meV per atom below the crystal."]}, "run_times": {"this_property": ["Our DFT code, r²SCAN+rVV10 single point with Bader charges (20 atoms, 140 k-points): 20 s on 16 vCPUs (AMD EPYC)."]}}